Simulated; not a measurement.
{"formula": "SiP2", "space_group": "Pa-3", "property": "phonon spectrum", "method": {"name": "harmonic phonons by finite displacements in r²SCAN", "program": "The DFT code for the forces and phonopy 4.13 for the interpolation, with our own scripts for the force constants and sums", "known_error": "In our tests on crystals that r²SCAN makes metals without moments, the entropy at 298 K was typically 2% from the measured one and at worst 13% too low (13 crystals), the highest optical frequency at Γ, without any longitudinal shift, typically 4% and at worst 14% (14), and the zone's boundary wasn't tested."}, "notes": ["The force constants are from frozen waves at 4 distinct wavevectors, on a superlattice that is at least 11 Å across.", "The electrons are smeared by 0.15 eV, which weakens any anomaly that comes from the Fermi surface.", "The sums over the modes are given whether or not the crystal survives to each temperature, and leave out anharmonicity, thermal expansion and the electrons' part.", "The k-points can move a metal's low modes far: in our tests a denser mesh raised one by half in one metal, and made a large imaginary one real in another.", "An instability that the Fermi surface causes between the calculated wavevectors could be missed, as could a weak one to a uniform strain.", "The Debye temperature is that of a Debye spectrum with the same mean frequency, and can lie far from the usual one, which rests on the sound waves.", "The dispersion's lines are in the reciprocal axes of the conventional cell, and run from Γ up to the wave that doubles the primitive cell. A point with * is interpolated, which is least sure for the lowest branches, and can make a real mode imaginary.", "The remaining notes are on the crystal's structure and ground state.", "A real form can lie above another if it is made at high pressure or temperature. DFT can also misrank two forms, as r²SCAN puts rutile above anatase, and hcp Co above bcc."], "caution": "The crystal's structure or ground state is in some doubt; see the notes after the results.", "structure": {"cell": {"a": 5.725}, "sites": [["Si", "4a", 0, 0, 0], ["P", "8c", 0.3914, 0.3914, 0.3914]], "relaxed_in": "r²SCAN", "starting_structure": "a measured one from the Crystallography Open Database"}, "values": {"has_imaginary_modes": false, "highest_frequency_cm-1": 498, "optical_frequencies_at_gamma_cm-1": [184, 187, 187, 187, 203, 203, 239, 239, 239, 316, 316, 316, 336, 336, 336, 342, 342, 342, 353, 353, 355, 367, 367, 367, 367, 367, 392, 392, 392, 470, 489, 489, 489], "frequencies_at_zone_boundary_cm-1": {"X": [140, 140, 140, 140, 207, 207, 223, 223, 228, 228, 234, 234, 272, 272, 276, 276, 334, 334, 340, 340, 346, 346, 363, 363, 377, 377, 380, 380, 397, 397, 409, 409, 483, 483, 498, 498], "M": [172, 172, 172, 172, 193, 193, 193, 193, 236, 236, 236, 236, 285, 285, 285, 285, 296, 296, 296, 296, 357, 357, 357, 357, 386, 386, 386, 386, 409, 409, 409, 409, 491, 491, 491, 491], "R": [191, 191, 191, 191, 195, 195, 195, 195, 218, 218, 218, 218, 248, 248, 248, 248, 319, 319, 319, 319, 370, 370, 370, 370, 402, 402, 402, 402, 404, 404, 404, 404, 495, 495, 495, 495]}, "dispersion_cm-1": {"(ζ, 0, 0)": {"ζ = 0": [0, 0, 0, 184, 187, 187, 187, 203, 203, 239, 239, 239, 316, 316, 316, 336, 336, 336, 342, 342, 342, 353, 353, 355, 367, 367, 367, 367, 367, 392, 392, 392, 470, 489, 489, 489], "ζ = 1/4*": [78, 79, 119, 176, 176, 195, 205, 209, 212, 233, 233, 235, 295, 309, 311, 313, 322, 325, 338, 347, 350, 351, 352, 356, 368, 369, 382, 382, 390, 393, 394, 399, 474, 488, 493, 494], "ζ = 1/2": [140, 140, 140, 140, 207, 207, 223, 223, 228, 228, 234, 234, 272, 272, 276, 276, 334, 334, 340, 340, 346, 346, 363, 363, 377, 377, 380, 380, 397, 397, 409, 409, 483, 483, 498, 498]}, "(ζ, ζ, 0)": {"ζ = 0": [0, 0, 0, 184, 187, 187, 187, 203, 203, 239, 239, 239, 316, 316, 316, 336, 336, 336, 342, 342, 342, 353, 353, 355, 367, 367, 367, 367, 367, 392, 392, 392, 470, 489, 489, 489], "ζ = 1/4*": [107, 108, 161, 175, 182, 192, 192, 199, 227, 232, 239, 241, 282, 290, 302, 307, 315, 321, 332, 333, 350, 351, 355, 363, 371, 372, 382, 394, 397, 398, 401, 401, 478, 492, 492, 495], "ζ = 1/2": [172, 172, 172, 172, 193, 193, 193, 193, 236, 236, 236, 236, 285, 285, 285, 285, 296, 296, 296, 296, 357, 357, 357, 357, 386, 386, 386, 386, 409, 409, 409, 409, 491, 491, 491, 491]}, "(ζ, ζ, ζ)": {"ζ = 0": [0, 0, 0, 184, 187, 187, 187, 203, 203, 239, 239, 239, 316, 316, 316, 336, 336, 336, 342, 342, 342, 353, 353, 355, 367, 367, 367, 367, 367, 392, 392, 392, 470, 489, 489, 489], "ζ = 1/4*": [125, 125, 174, 187, 188, 188, 196, 200, 200, 236, 248, 248, 278, 278, 288, 303, 303, 315, 315, 324, 359, 359, 360, 366, 381, 381, 385, 395, 395, 401, 401, 406, 481, 493, 493, 493], "ζ = 1/2": [191, 191, 191, 191, 195, 195, 195, 195, 218, 218, 218, 218, 248, 248, 248, 248, 319, 319, 319, 319, 370, 370, 370, 370, 402, 402, 402, 402, 404, 404, 404, 404, 495, 495, 495, 495]}}, "density_of_states": {"bin_width_cm-1": 25, "percent_of_modes": [0, 0, 0, 1, 1, 2, 5, 10, 5, 8, 6, 6, 7, 6, 11, 12, 8, 0, 0, 11]}, "mean_frequency_cm-1": 313, "mean_frequency_by_element_cm-1": {"Si": 300, "P": 320}, "debye_temperature_of_the_mean_frequency_K": 601, "widest_gap_cm-1": 59, "branch_groups": [{"branches": 32, "range_cm-1": [0, 411], "kinetic_energy_percent": {"P": 63, "Si": 37}}, {"branches": 4, "range_cm-1": [470, 498], "kinetic_energy_percent": {"P": 99}}], "zero_point_energy_meV_per_atom": 58.2, "vibrational_free_energy_meV_per_atom": {"50 K": 58, "100 K": 57, "200 K": 50, "298 K": 35, "600 K": -50, "1000 K": -220}, "vibrational_entropy_J_per_K_mol_atoms": {"50 K": 0.4, "100 K": 3.0, "200 K": 11.2, "298 K": 18.7, "600 K": 34.3, "1000 K": 46.6}, "isochoric_heat_capacity_J_per_K_mol_atoms": {"50 K": 1.3, "100 K": 7.1, "200 K": 16.5, "298 K": 20.5, "600 K": 23.7, "1000 K": 24.5}, "isochoric_specific_heat_at_298_K_J_per_g_K": 0.682, "mean_on_site_force_constant_N_per_m": {"Si": 163, "P": 207}, "rms_displacement_along_one_axis_at_298_K_Å": {"Si": 0.07, "P": 0.064}, "rms_displacement_along_one_axis_at_0_K_Å": {"Si": 0.048, "P": 0.044}}, "measured": ["Measured: highest zone-centre phonon 485 cm⁻¹ (Raman scattering)."], "ground_state": {"method": "r²SCAN", "program": "dft", "energy_above_hull_meV_per_atom": 14, "magnetic_order": "none"}, "notes_on_the_results": {"notes": ["The zone's boundary is listed only where a wave doubles the cell. The softest mode there has 66% of its kinetic energy on P and 34% on Si, and moves the atoms mostly across the wavevector.", "The remaining notes are on the crystal's structure and ground state.", "The crystal lies 14 meV per atom above another structure of this formula, one from the Materials Project in space group Pbam, whose strongest bonds, judged by their lengths, form layers."]}, "run_times": {"this_property": ["r²SCAN single point (12 atoms, 432 k-points): 8 s on 4 vCPUs (AMD EPYC).", "r²SCAN single point, 16 runs: from 11 s (12 atoms, 432 k-points) to 48 s (24 atoms, 216 k-points) on 16 vCPUs (AMD EPYC), summing to 8.0 min.", "phonopy, phonon spectrum and thermal properties from given force constants (12 atoms): 1 s on 4 vCPUs (AMD EPYC).", "phonopy, phonon density of states from given force constants (12 atoms): 2 s on 4 vCPUs (AMD EPYC).", "phonopy, phonon dispersion from given force constants (12 atoms): 2 s on 4 vCPUs (AMD EPYC).", "Together these used 2.2 vCPU-hours."]}}